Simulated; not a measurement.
{"formula": "ScZr3C2Te2", "space_group": "P3m1", "property": "plasma frequency and Fermi velocity", "method": {"name": "r²SCAN", "program": "The DFT code and BoltzTraP2 26.3.1", "known_error": "In our tests on 28 metals, its plasma frequencies missed the measured ones by 13% in the median and were mostly too high, most of all in the magnets Fe and FeSn, at 1.7 and 2.6 times the measured."}, "notes": ["BoltzTraP2 interpolated the bands from 165 irreducible k-points. The sums over the Fermi surface are at 300 K, without spin–orbit coupling. The plasma frequency is Drude's, unscreened. All electrons are taken to have one mean free path λ, which isn't calculated. Correlations that make electrons heavier are left out."], "structure": {"cell": {"a": 3.558, "c": 13.28}, "sites": [["Sc", "1a", 0, 0, 0], ["Zr", "1a", 0, 0, 0.3199], ["Zr", "1b", "1/3", "2/3", 0.4983], ["Zr", "1b", "1/3", "2/3", 0.8216], ["C", "1c", "2/3", "1/3", 0.4089], ["C", "1c", "2/3", "1/3", 0.9088], ["Te", "1a", 0, 0, 0.6597], ["Te", "1b", "1/3", "2/3", 0.1606]], "relaxed_in": "r²SCAN", "starting_structure": "a calculated one from the Open Quantum Materials Database"}, "values": {"plasma_frequency_eV": 2.93, "rms_fermi_velocity_1e5_m_per_s": 4.14, "resistivity_times_mean_free_path_1e-16_ohm_m2": 24.9, "lowest_plasma_frequency_eV": 1.78, "highest_plasma_frequency_eV": 3.36, "resistivity_times_mean_free_path_along_best_axis_1e-16_ohm_m2": 19.6, "resistivity_times_mean_free_path_along_worst_axis_1e-16_ohm_m2": 54.5}, "ground_state": {"method": "r²SCAN", "program": "dft", "energy_above_hull_meV_per_atom": 95, "magnetic_order": "none"}, "notes_on_the_results": {"notes": ["The plasma frequency is 3.36 eV in the ab plane and 1.78 along c, with a root mean square of 2.93. On their own k-mesh, these sums have 0.35 states per eV and atom at the Fermi level.", "The resistivity times λ is 19.6 × 10⁻¹⁶ Ω m² in the ab plane and 54.5 along c, with a harmonic mean of 24.9."]}, "run_times": {"this_property": ["r²SCAN single point with band energies (8 atoms, 363 k-points, bands at 77 k-points): 22 s on 4 vCPUs (AMD EPYC).", "r²SCAN single point with band energies, 2 runs (8 atoms, 363 k-points): 11 s (bands at 165 k-points) and 14 s (bands at 320 k-points) on 16 vCPUs (AMD EPYC).", "BoltzTraP2, band interpolation and Boltzmann transport, 2 runs (8 atoms, 7 bands): 4 s (77 irreducible k-points) and 4 s (165 irreducible k-points) on 4 vCPUs (AMD EPYC).", "Together these used 8.7 vCPU-minutes."]}}